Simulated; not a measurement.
{"formula": "Bi12O16F5", "space_group": "P-1", "property": "band gap", "method": {"name": "HSE06, without phonons or spin–orbit coupling, but for the values that name the coupling", "program": "dft", "known_error": "We have no test on such magnets, and in our tests on 44 magnetic insulators of 3d metals HSE06 missed the measured gap by 0.7 eV on average."}, "notes": ["The least direct gap is taken within one spin.", "That is with the moments along c, and is only an estimate, since a magnet's band edges may be other states in the two methods.", "Coordinates of k are in the reciprocal axes of the conventional cell.", "The remaining notes are on the crystal's structure and ground state.", "r²SCAN can choose the wrong magnetic order, or give one to a crystal that really has none."], "caution": "The crystal's structure or ground state is in some doubt; see the notes after the results.", "values": {"band_gap_eV": 1.09, "gap_type": "between opposite spins", "valence_top_at": "Γ", "conduction_bottom_at": "zone-boundary point k = (0.5, 0, 0)", "least_direct_gap_eV": 1.38, "least_direct_gap_at": "zone-boundary point k = (0.5, 0, 0)", "band_gap_with_spin_orbit_eV": 1.09, "sizes_of_the_largest_moments_within_atomic_spheres_μB": {"O": 0.21, "Bi": 0.13}}, "structure": {"cell": {"a": 7.685, "b": 10.444, "c": 13.393, "alpha": 79.19, "beta": 84.46, "gamma": 85.98}, "sites": [["Bi", "2i", 0.0307, 0.4332, 0.8697], ["Bi", "2i", 0.0773, 0.2597, 0.6372], ["Bi", "2i", 0.1219, 0.052, 0.3802], ["Bi", "2i", 0.1832, 0.8996, 0.1383], ["Bi", "2i", 0.2157, 0.4367, 0.3913], ["Bi", "2i", 0.2425, 0.737, 0.8854], ["Bi", "2i", 0.2594, 0.2737, 0.1103], ["Bi", "2i", 0.2927, 0.5721, 0.6332], ["Bi", "2i", 0.319, 0.1037, 0.862], ["Bi", "2i", 0.3711, 0.9468, 0.6176], ["Bi", "2i", 0.4211, 0.7491, 0.3704], ["Bi", "2i", 0.4593, 0.59, 0.1188], ["O", "2i", 0.0083, 0.635, 0.9359], ["O", "2i", 0.0491, 0.2057, 0.8083], ["O", "2i", 0.0771, 0.4492, 0.6951], ["O", "2i", 0.0962, 0.0637, 0.5527], ["O", "2i", 0.1358, 0.6167, 0.4451], ["O", "2i", 0.1743, 0.8672, 0.3133], ["O", "2i", 0.2237, 0.4599, 0.1647], ["O", "2i", 0.2305, 0.7265, 0.0632], ["O", "2i", 0.2672, 0.5788, 0.7968], ["O", "2i", 0.2895, 0.2679, 0.9481], ["O", "2i", 0.3007, 0.3784, 0.5429], ["O", "2i", 0.327, 0.1411, 0.6841], ["O", "2i", 0.3845, 0.9589, 0.4465], ["O", "2i", 0.4423, 0.5403, 0.328], ["O", "2i", 0.451, 0.7879, 0.2], ["O", "2i", 0.4866, 0.6275, 0.9407], ["F", "1a", 0, 0, 0], ["F", "1d", 0.5, 0, 0], ["F", "2i", 0.0178, 0.9176, 0.7871], ["F", "2i", 0.1233, 0.7771, 0.6182], ["F", "2i", 0.4574, 0.2519, 0.3735], ["F", "2i", 0.4778, 0.0776, 0.2163]], "relaxed_in": "r²SCAN", "starting_structure": "a calculated one from the Materials Project"}, "ground_state": {"method": "r²SCAN", "program": "dft", "energy_above_hull_meV_per_atom": 44, "band_gap_eV": 0.43, "band_gap_with_spin_orbit_eV": 0.43, "magnetic_order": "ferromagnetic", "kind_of_order_is_decided_in_this_method": false}, "notes_on_the_results": {"notes": ["The valence top is in the majority spin, and the conduction bottom in the other.", "Spin–orbit coupling doesn't change the gap in r²SCAN on this structure, and so is taken not to change HSE06's.", "The coupling changes the ground state's gap by at most a third, and on average narrows its direct gaps by under a third of the least one, so the bands are taken not to be inverted by it.", "The remaining notes are on the crystal's structure and ground state.", "The crystal's relaxation began in space group C2 with 33 atoms in the primitive cell, and didn't keep that symmetry.", "The magnetic order is undecided, since the lowest states are too close to rank with confidence.", "The gap depends on the order: in r²SCAN and on the same k-points, another state, with opposed spins and no net moment, has a gap that is 0.06 eV wider.", "The ground state's band edges weren't searched for again with spin–orbit coupling, so its gap with that may be too wide."]}, "run_times": {"this_property": ["HSE06 single point with band energies (66 atoms, 4 k-points, bands at 2 k-points, spin-polarised): 2.1 min on 32 vCPUs (AMD EPYC)."]}}